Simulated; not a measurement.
{"formula": "ScV2Al20", "space_group": "Fd-3m", "property": "optical response and colour of a metal", "method": {"name": "r²SCAN", "program": "dft", "known_error": "In our tests on 21 metals, its reflectance near 633 nm missed the measured one by 4 percentage points in the median, but by 19 to 28 in copper, TiN and AuAl₂, and in an earlier test by 38 in VN."}, "notes": ["The spectrum is that of independent particles, without local fields or spin–orbit coupling. The free electrons' damping isn't calculated, but taken as 0.1 eV. The transitions between bands are smeared by 0.1 eV, and their lifetimes, which would smooth peaks and dips, are left out.", "A reflectance is a flat surface's at normal incidence, and the colour is that of its mirror reflection in daylight. They and ε are means over polarisations. The film is free-standing and has that mean ε, and the sunlight is AM1.5G. The sphere is far smaller than the wavelength, and a value for a range is a mean over photon energy. The dip is the lowest clear local minimum from 390 to 750 nm, and its place is only rough.", "The lowest plasmon is taken as the first energy at which ε₁ rises through zero with an ε₂ under 2, or under 5 if that zero is sharp. The strongest peak of energy loss can lie far higher. Over 8 eV ε₁ often grazes zero, so the plasmon can be many eV wide, and another zero could have counted. Its energy hasn't been tested against measurement."], "values": {"unscreened_plasma_energy_of_free_electrons_eV": 2.7, "lowest_plasmon_eV": 16.65, "interband_onset_eV": null, "reflectance_percent": {"450 nm": 64, "550 nm": 63, "633 nm": 65, "650 nm": 66}, "permittivity_at_633_nm": {"ε1": -8.1, "ε2": 29}, "dip_in_reflectance": {"wavelength_nm": 540, "reflectance_percent": 63}, "interband_ε2": {"0.5 eV": 151, "0.75 eV": 123, "1 eV": 89, "1.25 eV": 58, "1.5 eV": 41, "2 eV": 29, "3 eV": 24, "5 eV": 7.1}, "plasmonic_quality_−ε1/ε2_at_633_nm": 0.28, "colour_CIELAB": {"L*": 84, "a*": 1, "b*": 0, "C*": 1}, "sunlight_absorbed_by_an_opaque_piece_percent": 30, "daylight_through_a_10_nm_film_percent": 14, "absorption_of_a_small_sphere_in_water_um2_per_um3": {"400 to 700 nm": 9.6, "700 to 1350 nm": 2.7}, "mean_interband_ε2_from_800_to_2500_nm": 88}, "structure": {"origin_choice": 2, "cell": {"a": 14.323}, "sites": [["Sc", "8a", 0.125, 0.125, 0.125], ["V", "16d", 0.5, 0.5, 0.5], ["Al", "16c", 0, 0, 0], ["Al", "48f", 0.4862, 0.125, 0.125], ["Al", "96g", 0.0594, 0.0594, 0.3244]], "relaxed_in": "r²SCAN", "starting_structure": "a measured one from the Crystallography Open Database"}, "ground_state": {"method": "r²SCAN", "program": "dft", "energy_above_hull_meV_per_atom": 17, "magnetic_order": "none"}, "notes_on_the_results": {"notes": ["The mean ε₁ first rises through zero at 0.47 eV, but with an ε₂ of 165 that is too damped to count as a plasmon. The lowest zero that is sharp, or has little loss, is the plasmon at 16.65 eV.", "The mean ε₂ of the transitions between bands is already over 1 at 0.3 eV, the lowest energy that is looked at, so no onset is given. A clear window, in which it stays under 1 just above the plasmon, is looked for only where the plasmon lies under 5 eV.", "The absorption of a small sphere of it in water has no strong, clear peak between 0.5 and 5 eV, but rises to 38 μm² per μm³ by 5 eV. The sphere's plasmon needs ε₁ near −3.5 and a small ε₂."]}, "run_times": {"this_property": ["r²SCAN single point with independent-particle optics (46 atoms, 5×5×5 k-mesh, 249 empty bands): 19 min on 16 vCPUs (AMD EPYC)."]}}